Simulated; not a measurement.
{"formula": "MgMnSiO5", "space_group": "P-1", "property": "Bader charges", "method": {"name": "r²SCAN+U (U = 1.7 eV on Mn), with Bader's analysis of the density", "program": "our DFT code", "known_error": "In our tests on over 100 crystals, our DFT code's and VASP's mean charges of an element differed by 0.01 e in the median, and by about 0.3 e at most, in perchlorates, where our DFT code's match a calculation with all the electrons."}, "notes": ["Sites are numbered by element in the order of the structure's list, and are given only where an element's atoms differ by 0.05 e or more.", "A Bader charge is not an oxidation state: in a salt it's usually smaller, and in an alloy it also counts how the atoms share the space.", "Our own script averages the atoms' charges, and gives any maximum of the density on a bond between two like atoms of a non-metal or metalloid to those atoms.", "The remaining notes are on the crystal's structure and ground state.", "In our tests on oxides, the gap in r²SCAN with a U missed measured ones by 0.5 eV on average, and was about as often too wide as too narrow.", "r²SCAN+U can choose the wrong magnetic order, or give one to a crystal that really has none."], "caution": "The crystal's structure or ground state is in some doubt; see the notes after the results.", "values": {"mean_charges_e": {"Mg": 1.78, "Mn": 2.08, "Si": 3.31, "O": -1.43}, "charges_of_unlike_sites_e": {"O1": -1.51, "O2": -1.16, "O3": -1.5, "O4": -1.52, "O5": -1.48}, "mean_basin_volumes_Å3": {"Mg": 5.1, "Mn": 6.5, "Si": 2.8, "O": 12.9}}, "structure": {"cell": {"a": 5.048, "b": 5.313, "c": 6.762, "alpha": 105.61, "beta": 101.2, "gamma": 108.28}, "sites": [["Mg", "2i", 0.3508, 0.7117, 0.2701], ["Mn", "1a", 0, 0, 0], ["Mn", "1b", 0, 0, 0.5], ["Si", "2i", 0.3087, 0.6789, 0.7571], ["O", "2i", 0.0251, 0.6493, 0.8448], ["O", "2i", 0.1037, 0.9349, 0.2507], ["O", "2i", 0.2979, 0.3716, 0.6154], ["O", "2i", 0.3019, 0.8677, 0.5983], ["O", "2i", 0.4007, 0.2081, 0.0374]], "relaxed_in": "r²SCAN+U (U = 1.7 eV on Mn)", "starting_structure": "a calculated one from the Materials Project"}, "ground_state": {"method": "r²SCAN+U", "program": "our DFT code", "energy_above_hull_meV_per_atom": 62, "magnetic_order": "antiferromagnetic"}, "notes_on_the_results": {"notes": ["The remaining notes are on the crystal's structure and ground state.", "The crystal's relaxation moved far from the starting structure."]}, "run_times": {"this_property": ["Our DFT code, r²SCAN+U single point with Bader charges (32 atoms, 120 k-points, spin-polarised): 60 s on 16 vCPUs (AMD EPYC)."]}}